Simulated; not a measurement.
{"step": "CH3CH2NHCH3* → CH3CHNHCH3* + H*", "face": "Ru(0001)", "about": "Part of a network of reactions for the thermal atomic layer deposition of Ru on itself. The slab was cut from the crystal at rev-vdW-DF2's lattice (a = 2.711, c = 4.276 Å), and is 6.4 Å thick, with its lowest 50% of atoms held. In rev-vdW-DF2's tests of this slab with Cl, CO and an adatom, a finer k-mesh than the energies' moved an energy of adsorption by up to 0.01 eV (0.5%), a wider cell (where the site was the same) by 0.01 eV (0.6%), and more held layers by 0.07 eV (3.3%), where the percentages are of those energies' mean size.", "method": "Plane-wave PAW DFT in our DFT code. rev-vdW-DF2 made the structures and vibrations, from starts that learned potentials proposed, and r²SCAN+rVV10, optB88-vdW and RPBE are single points on those structures. optB88-vdW is close kin to rev-vdW-DF2, so their agreement shows little, and RPBE has no dispersion, so it binds large fragments too weakly. A star marks what is adsorbed. Each fragment is alone in its cell on a clean face, where a film that grows is crowded and rough. Energies are electronic, with no zero-point energy unless they say so. The slab is Ru64, with its lowest 32 atoms held, in a cell of 1.02 nm² by 25 Å, with a dipole correction. Its k-mesh is 2×2 shifted for structures and 3×3 shifted for energies, which are extrapolated from a Gaussian smearing of 0.2 eV. Each energy had a search for lower electronic states. rev-vdW-DF2's also tested for a magnet, and the other methods have spin only where it found one. Wavenumbers are with the slab held still, so by the reduced mass the stretch of a bond to one of its atoms is too low, by up to about half where that atom is much the lighter. Reactants and products are each at their lowest found, and apart, from runs that aren't among those timed here. Free molecules and solids were relaxed in rev-vdW-DF2 too, in cells and meshes of their own, and each method has one cutoff for them and the slab. Atoms count as bonded within 1.22 times the sum of their covalent radii plus 0.1 Å, and hollows of different stacking aren't told apart.", "search": "The learned potential PET-MAD began 18 scans and 40 guesses with the bonds half made, and refined the lowest, which it also tried at 24 other places. Another learned potential climbed from 32 copies of the lowest tops. DFT tried 4 of the lowest paths, and a lower one may exist. Moves between sites and conformers are taken to be faster than the step. One calculator jumped between all these structures, which is the likely cause of any warning on its trajectory's energy.", "known_errors": ["Against 15 barriers of small molecules on Ru, Rh, Ir and NiAl, derived from measurements (three are those of functionals that match molecular beams, one of them RPBE), the mean absolute error was 0.41 eV (46% of the mean size) in rev-vdW-DF2, 0.50 (55%) in r²SCAN+rVV10, 0.35 (39%) in optB88-vdW and 0.16 (18%) in RPBE. On average rev-vdW-DF2 put the 7 from the gas 0.56 eV (77%) too low, the 5 splittings on the surface 0.29 eV (31%) too low and the 3 recombinations 0.28 eV (22%) too high. In rev-vdW-DF2, 29 differences between them of over 0.2 eV (0.87 on average) were 58% off, and 86% had the right sign. So rev-vdW-DF2 missed our pass mark (0.2 eV and 25%, with differences under 50% off and 85% right in sign). RPBE met it. Trends between faces are barely tested. No measured case had a halogen, a precursor or a large ligand, or was on Mo or a silicide.", "A random 162 steps were searched again on PET-MAD alone, about three times as hard and from another seed. In rev-vdW-DF2 its top was over 0.1 eV lower (about 14% of a typical barrier) in 24, and that much higher in 11. Only 10 of the lower ones were converged saddles that lead to the products, and those were at most 0.5 eV lower.", "As a test of the program alone, VASP made r²SCAN+rVV10 single points on the same structures for 1099 steps of smaller fragments without spin. Its barriers differed from our DFT code's by a mean 0.004 eV (0.6% of their mean size), and by at most 0.03."], "outcome": "The top is a saddle that was converged on DFT's forces, with a negative curvature along its mode. DFT relaxations from its two sides gave the structures before and after it. Those could stop at 0.05 eV/Å, so either may be a shelf and no true minimum.", "top_above_the_reactants_eV": {"rev-vdW-DF2": 0.55, "r²SCAN+rVV10": 0.57, "optB88-vdW": 0.67, "RPBE": 0.67, "range": "0.12 eV, 20% of their mean size (0.12 eV without RPBE)"}, "top_above_the_free_molecule_eV": {"rev-vdW-DF2": -0.87, "r²SCAN+rVV10": -1.06, "optB88-vdW": -0.79, "RPBE": 0.42, "range": "1.48 eV, 189% of their mean size (0.27 eV without RPBE)", "signs": "differ, but only by RPBE's"}, "reaction_energy_eV": {"rev-vdW-DF2": -0.35, "r²SCAN+rVV10": -0.42, "optB88-vdW": -0.2, "RPBE": -0.11, "range": "0.31 eV, 115% of their mean size (0.22 eV without RPBE)", "signs": "agree"}, "rates": {"about": "By transition-state theory, at kT/h over the highest in free energy of the top and the two sides, with no tunnelling, diffusion or count of equivalent paths. Where two fragments meet, a constant is per site, and is to be multiplied by both coverages. The adsorbate's atoms vibrate harmonically on a rigid slab, with imaginary modes and those under 50 cm⁻¹ raised to that, which understates the entropy of what is loosely bound.", "°C": [200, 300, 400], "forward": {"rev-vdW-DF2_zero_point_change_to_the_top_eV": -0.16, "rev-vdW-DF2_prefactor_over_the_top_at_300_°C_per_s": "4.2e+12", "log10_rate_constant_per_s": {"rev-vdW-DF2": [8.3, 9.1, 9.7], "r²SCAN+rVV10": [8.1, 8.9, 9.5], "optB88-vdW": [7.1, 8.1, 8.8], "RPBE": [7.0, 8.1, 8.8], "range": [1.3, 1.0, 0.9], "range_without_RPBE": [1.2, 1.0, 0.9]}}, "backward": {"rev-vdW-DF2_zero_point_change_to_the_top_eV": 0.01, "rev-vdW-DF2_prefactor_over_the_top_at_300_°C_per_s": "2.2e+13", "log10_rate_constant_per_s": {"rev-vdW-DF2": [3.5, 5.3, 6.5], "r²SCAN+rVV10": [2.6, 4.5, 5.9], "optB88-vdW": [3.9, 5.6, 6.8], "RPBE": [4.8, 6.3, 7.4], "range": [2.2, 1.8, 1.5], "range_without_RPBE": [1.3, 1.1, 0.9]}}, "from_the_gas": {"about": "Of an ideal gas that is trapped at every collision, and then either leaves or takes this step, on 15 sites a nm².", "collisions_per_site_and_s_at_10_Pa": [11000.0, 9500.0, 8800.0], "log10_chance_per_collision": {"rev-vdW-DF2": [0.0, 0.0, 0.0], "r²SCAN+rVV10": [0.0, 0.0, 0.0], "optB88-vdW": [0.0, 0.0, 0.0], "RPBE": [-8.4, -7.7, -7.1], "range": [8.4, 7.7, 7.1], "range_without_RPBE": [0.0, 0.0, 0.0]}}}, "in_rev-vdW-DF2": {"apart": {"CH3CH2NHCH3*": "N to 1 Ru", "CH3CHNHCH3*": "C to 2 Ru; H to 1 Ru; N to 1 Ru", "H*": "H to 3 Ru"}, "along_the_path": {"before": {"eV_against_the_top_on_the_structures_mesh": -0.56, "parting_C5–H6_Å": 1.11, "bonded": "N to 1 Ru"}, "top": {"eV_against_the_top_on_the_structures_mesh": 0.0, "parting_C5–H6_Å": 1.51, "bonded": "C to 1 Ru; H to 1 Ru; N to 1 Ru"}, "after": {"eV_against_the_top_on_the_structures_mesh": -0.85, "parting_C5–H6_Å": 2.76, "bonded": "C to 2 Ru; H to 3 Ru; H to 1 Ru; N to 1 Ru"}}, "at_the_top": {"bonds_to_the_slab_Å": {"C5–Ru(s)": [2.33], "H6–Ru(s)": [1.7], "N8–Ru(s)": [2.21]}, "own_bonds_Å": {"C1–C5": 1.52, "C5–N8": 1.48, "N8–C10": 1.48}, "bader_charge_e": -0.03, "bader_charges_e": {"C1": 0.02, "C5": 0.15, "N8": -0.96, "C10": 0.29}, "work_function_eV": {"clean": 5.3, "with_it": 4.16}, "d_band_centre_of_the_bonded_atoms_when_clean_eV": -1.46, "largest_move_of_a_slab_atom_Å": 0.07, "wavenumbers_cm-1": "931i 56 77 105 204 224 225 238 281 306 464 527 608 798 905 924 988 1028 1036 1074 1133 1179 1280 1351 1387 1400 1428 1430 1435 1438 1735 2920 2924 2927 2986 2998 3015 3025 3279", "structure_Å": "C1 0.00 0.00 3.46; H2 -0.66 0.87 3.42; H3 1.04 0.37 3.46; H4 -0.19 -0.52 4.42; C5 -0.28 -0.91 2.27; H6 0.46 0.03 1.34; H7 -1.32 -1.25 2.29; N8 0.59 -2.11 2.19; H9 1.56 -1.83 2.39; C10 0.20 -3.19 3.12; H11 0.92 -4.01 3.02; H12 0.18 -2.83 4.17; H13 -0.79 -3.57 2.84; Ru(s) -0.62 -0.27 0.06; Ru(s) 0.72 -2.60 0.04"}}, "notes": ["No barrier was sought between the gas and its adsorbed state."], "run_times": ["a search for a fragment's poses with the learned potential PET-MAD (77 atoms): 558 s on 16 vCPUs (AMD EPYC).", "a search for a step's saddles with the learned potential PET-MAD (77 atoms): 1,131 s on 16 vCPUs (AMD EPYC).", "rev-vdW-DF2 search for a saddle and its ends in our DFT code, with the learned potential PET-MAD choosing the steps, 2 runs (77 atoms): 543 to 906 s each on 16 vCPUs (AMD EPYC).", "rev-vdW-DF2 relaxation of a slab in our DFT code (64 atoms): 29 s on 16 vCPUs (AMD EPYC).", "rev-vdW-DF2 single point on a slab in our DFT code, with a search for lower electronic states, 3 runs (64 to 77 atoms): 18 to 392 s each on 16 vCPUs (AMD EPYC).", "r²SCAN+rVV10 single point on a slab in our DFT code, with a search for lower electronic states, 2 runs (64 to 77 atoms): 115 to 208 s each on 16 vCPUs (AMD EPYC).", "optB88-vdW single point on a slab in our DFT code, with a search for lower electronic states, 2 runs (64 to 77 atoms): 35 to 74 s each on 16 vCPUs (AMD EPYC).", "RPBE single point on a slab in our DFT code, with a search for lower electronic states, 2 runs (64 to 77 atoms): 31 to 59 s each on 16 vCPUs (AMD EPYC).", "searches for saddles and their ends with a learned potential, and not DFT (77 atoms): 20 s on one shared H100.", "rev-vdW-DF2 force constants of an adsorbate by finite differences in our DFT code, 3 runs (77 atoms): 397 to 544 s each on 16 vCPUs (AMD EPYC)."]}